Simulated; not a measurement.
{"formula": "NdN", "space_group": "Fm-3m", "property": "the gap in a hybrid made for molecules, with unscreened exchange at long range", "method": {"name": "a long-range corrected hybrid, starting from the crystal as relaxed in r²SCAN", "program": "dft", "settings": {"hybrid": "LC-wPBE"}, "run_in": "LC-ωPBE", "as_run": ["The DFT code calculated the crystal as relaxed in r²SCAN, with no atom moved, in LC-ωPBE, which has no exact exchange at short range and 100% at long range, on PBE."], "in_general": "CAM-B3LYP (Yanai et al., 2004) and LC-ωPBE (Vydrov and Scuseria, 2006) lack a crystal's screening. Spin–orbit coupling and zero-point motion are left out. Allowing for those, in our tests CAM-B3LYP's gaps were 1 to 3 eV too wide in semiconductors and main-group oxides, and LC-ωPBE's 4 to 5, reaching 5 and 7 with partly filled d shells. CAM-B3LYP was within about 1 eV in alkali halides and alkaline-earth fluorides. The DFT code gives the levels and the moments. Our own scripts find the band edges, taking levels between the k-mesh's points from a like hybrid of shorter range.", "caveats": ["The 4f electrons of Nd are held in the core, so these bands lack their levels, some of which may really lie inside a gap.", "Our PAW files hold the 4f electrons of Nd in the core, as those of a trivalent ion, so its 4f moments and levels are left out unless a method treats that shell by name."]}, "notes": ["The DFT code calculated the crystal as relaxed in r²SCAN, with no atom moved, in LC-ωPBE, which has no exact exchange at short range and 100% at long range, on PBE.", "The 4f electrons of Nd are held in the core, so these bands lack their levels, some of which may really lie inside a gap."], "structure": {"cell": {"a": 5.156}, "sites": [["Nd", "4a", 0, 0, 0], ["N", "4b", 0.5, 0.5, 0.5]], "relaxed_in": "r²SCAN", "starting_structure": "a measured one from the Crystallography Open Database"}, "values": {"band_gap_by_LC-ωPBE_in_eV": 5.04}, "notes_on_the_results": {"notes": ["Band gap (LC-ωPBE): 5.04 eV, indirect, from Γ to X. The least direct gap is 5.26 eV, at X. r²SCAN's own gap is 0.12 eV, and its least direct gap is 0.22 eV."]}, "run_times": {"this_calculation": ["LC-ωPBE single point (2 atoms, 432 k-points): 5 s on 16 vCPUs (AMD EPYC).", "The DFT code, double-range-separated hybrid single point with band energies (2 atoms, 432 k-points, bands at 1 k-point): 10 s on 16 vCPUs (Intel Xeon).", "Together these used 4.0 vCPU-minutes."]}}